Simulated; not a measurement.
{"formula": "AlI3", "space_group": "P2_1/c", "property": "relaxed structure and ground state", "method": {"name": "PBEsol", "program": "VASP 6.6.1", "in_general": "The crystal is relaxed with density functional theory in VASP, a plane-wave PAW code, using PBEsol, a GGA functional, with spin. DFT starts from a learned potential's guess (PET-MAD or PET-OMat) where that lies near the starting structure, and from the starting structure too where the guess goes far. A few collinear magnetic orders are tried wherever a moment survives, and the relaxation keeps the starting symmetry unless such an order lowers it. All this is at 0 K, for perfectly ordered crystals, without zero-point energy, spin–orbit coupling, a Hubbard U or long-range dispersion forces. VASP gives the energies, forces and stresses, and our own optimiser moves the atoms and the cell, with the stress corrected for the finite cutoff.", "caveats": ["Spin–orbit coupling, which is left out, may narrow this gap. In our tests on 207 iodides, pooled over methods from PBE and r²SCAN to hybrids and G₀W₀, it took 0.2 eV off the gap in the median, and up to 0.5."]}, "structure": {"cell": {"a": 9.634, "b": 6.141, "c": 11.895, "beta": 107.84}, "sites": [["Al", "4e", 0.1933, 0.0026, 0.0478], ["I", "4e", 0.0012, 0.7277, 0.3825], ["I", "4e", 0.3255, 0.2501, 0.4505], ["I", "4e", 0.3301, 0.7415, 0.7107]], "relaxed_in": "PBEsol", "starting_structure": "a measured one from the Crystallography Open Database", "before_relaxation": {"space_group": "P2_1/c", "cell": {"a": 9.591, "b": 6.069, "c": 11.902, "beta": 108.05}, "sites": [["Al", "4e", 0.1947, 0.0019, 0.0485], ["I", "4e", 0.0008, 0.7312, 0.3833], ["I", "4e", 0.3274, 0.2495, 0.4538], ["I", "4e", 0.3295, 0.7448, 0.7094]]}}, "values": {"volume_Å3_per_atom": 41.87, "density_g_per_cm3": 4.04, "formation_energy_eV_per_atom": -0.603, "band_gap_eV": 3.04, "least_direct_gap_eV": 3.06, "magnetic_order": "none"}, "measured": ["Measured at an unlisted temperature: a = 9.591 Å, b = 6.069 Å, c = 11.902 Å and β = 108.05° (Zeitschrift für Kristallographie 219, 88, 2004; COD 8104000). The relaxed volume is 1.7% larger. In the measured cell, the relaxed fractional coordinates put every atom within 0.04 Å of its measured place."], "notes_on_the_results": {"notes": ["Relaxed AlI₃: space group P2_1/c, 16 atoms in the primitive cell, 41.87 Å³ per atom, 4.04 g/cm³", "Neighbours: Al has 4 I (2 at 2.48 and 2 at 2.66 Å) [AlI₄ tetrahedron, angles 96 to 120°]. I1 has 2 Al at 2.66 Å (84° apart). I2 has 1 Al at 2.48 Å. I3 has 1 Al at 2.48 Å. The shortest Al–Al distance is 3.54 Å.", "The strongest bonds, judged by their lengths, form separate Al₂I₆ groups, and the shortest contact between those is I–I at 4.16 Å.", "Formation energy: −0.603 eV per atom, from fcc Al (space group Fm-3m) and solid I₂ (space group Cmce).", "Magnetism: no moments survive from a start with parallel spins.", "Band gap (PBEsol): 3.04 eV, indirect, from a point near k = (0.34, 0.37, 0.3) to Γ. The least direct gap is 3.06 eV, at Γ. Spin–orbit coupling, which is left out, may narrow this gap. In our tests on 207 iodides, pooled over methods from PBE and r²SCAN to hybrids and G₀W₀, it took 0.2 eV off the gap in the median, and up to 0.5. Here k is in the reciprocal axes of the conventional cell."]}, "run_times": {"this_calculation": ["VASP, PBEsol single point (16 atoms, 9 k-points, spin-polarised, light settings): 30 s on 32 vCPUs (AMD EPYC).", "The learned potential PET-OMat, finite-difference Hessian to precondition DFT's relaxation, 2 runs (16 atoms): 9 to 11 s each on 4 vCPUs.", "VASP, PBEsol relaxation, 2 runs (16 atoms): 87 s (9 k-points, 5 steps) and 4.0 min (36 k-points, 3 steps) on 32 vCPUs (AMD EPYC).", "VASP, PBEsol single point with band energies (16 atoms, 18 k-points, bands at 136 k-points): 3.6 min on 32 vCPUs (AMD EPYC).", "Together these used 5.1 vCPU-hours."]}}